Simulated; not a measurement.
{"formula": "Ca4ZnAl", "space_group": "P4/mmm", "property": "optical response and colour of a metal", "method": {"name": "r²SCAN", "program": "dft", "known_error": "In our tests on 21 metals, its reflectance near 633 nm missed the measured one by 4 percentage points in the median, but by 19 to 28 in copper, TiN and AuAl₂, and in an earlier test by 38 in VN."}, "notes": ["The spectrum is that of independent particles, without local fields or spin–orbit coupling. The free electrons' damping isn't calculated, but taken as 0.1 eV. The transitions between bands are smeared by 0.1 eV, and their lifetimes, which would smooth peaks and dips, are left out.", "A reflectance is a flat surface's at normal incidence, and the colour is that of its mirror reflection in daylight. They and ε are means over polarisations. The film is free-standing and has that mean ε, and the sunlight is AM1.5G. The sphere is far smaller than the wavelength, and a value for a range is a mean over photon energy.", "These are the figures of the magnetic order that is given, and can change much with that order. The plasma energy and colour can be far off if the moments are false.", "The lowest plasmon is taken as the first energy at which ε₁ rises through zero with an ε₂ under 2, or under 5 if that zero is sharp. The strongest peak of energy loss can lie far higher. Over 8 eV ε₁ often grazes zero, so the plasmon can be many eV wide, and another zero could have counted. Its energy hasn't been tested against measurement."], "caution": "The crystal's structure or ground state is in some doubt; see the notes after the results.", "structure": {"cell": {"a": 3.7, "c": 13.479}, "sites": [["Ca", "2g", 0, 0, 0.3611], ["Ca", "2h", 0.5, 0.5, 0.1316], ["Zn", "1a", 0, 0, 0], ["Al", "1d", 0.5, 0.5, 0.5]], "relaxed_in": "r²SCAN", "starting_structure": "a calculated one from the Alexandria database"}, "values": {"unscreened_plasma_energy_of_free_electrons_eV": 4.04, "least_unscreened_plasma_energy_over_polarisations_eV": 3.98, "polarisation_of_plasmon_and_onset": "none, as they are those of the mean ε", "lowest_plasmon_eV": 10.55, "interband_onset_eV": null, "reflectance_percent": {"450 nm": 45, "550 nm": 69, "633 nm": 71, "650 nm": 71}, "permittivity_at_633_nm": {"ε1": -9.7, "ε2": 7.8}, "interband_ε2": {"0.5 eV": 66, "0.75 eV": 34, "1 eV": 27, "1.25 eV": 20, "1.5 eV": 13, "2 eV": 7.1, "3 eV": 4.5, "5 eV": 2.9}, "plasmonic_quality_−ε1/ε2_at_633_nm": 1.2, "colour_CIELAB": {"L*": 86, "a*": -4, "b*": 20, "C*": 20}, "sunlight_absorbed_by_an_opaque_piece_percent": 32, "daylight_through_a_10_nm_film_percent": 54, "width_of_hyperbolic_range_eV": 0.0, "absorption_of_a_small_sphere_in_water_um2_per_um3": {"400 to 700 nm": 46, "700 to 1350 nm": 5.5}, "mean_interband_ε2_from_800_to_2500_nm": 29}, "ground_state": {"method": "r²SCAN", "program": "dft", "energy_above_hull_meV_per_atom": 33, "magnetic_order": "ferromagnetic", "kind_of_order_is_decided_in_this_method": false}, "notes_on_the_results": {"notes": ["The free electrons' plasma energy is 4.04 eV (4.1 across c and 4.0 along c). With the transitions between bands, the lowest plasmon lies at 10.55 eV, where the mean ε₁ rises through zero and ε₂, with the free electrons' part, is 0.22.", "Up to 8 eV, the mean ε₂ of the transitions between bands has a local peak of 4.8 at 3.7 eV. It is already over 1 at 0.3 eV, the lowest energy that is looked at, so no onset is given. A clear window, in which it stays under 1 just above the plasmon, is looked for only where the plasmon lies under 5 eV.", "At 633 nm, depending on the polarisation, it reflects 70% across c and 72% along c, a contrast of 3 points by the unrounded values.", "Between 0.5 and 5 eV, a small sphere of it in water absorbs with its most prominent peak at 2.49 eV, where its cross-section for each volume is 71 μm² per μm³ and ε is −3.3 + 3.2i for the polarisation that absorbs most. By 5 eV that cross-section has risen further, to 131. The sphere's plasmon needs ε₁ near −3.5 and a small ε₂.", "From 3.11 eV to 3.29 eV, ε₁ is negative for one polarisation and positive for another. But to count as hyperbolic it has to be larger in size than ε₂ in both, and no such range is 0.05 eV wide. Within that stretch it comes nearest at 3.20 eV, where ε is −2.5 + 3.8i across c and 0.25 + 4.3i along c.", "The remaining notes are on the crystal's structure and ground state.", "The magnetic order is undecided, since the lowest states are too close to rank with confidence. DFT often gives a metal weak moments that the real one lacks, so this one's may not be real."]}, "run_times": {"this_property": ["r²SCAN single point with independent-particle optics (6 atoms, 484 k-points, 242-point k-mesh for the optics, 100 bands, k·p interpolation between the k-points, spin-polarised): 99 s on 4 vCPUs (AMD EPYC)."]}}